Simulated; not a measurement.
{"formula": "TlBr2F", "space_group": "C2/m", "property": "orbital make-up of the electronic states", "method": {"name": "r²SCAN+rVV10, with Löwdin's projections of the states", "program": "our DFT code", "known_error": "In our tests on 61 crystals, our DFT code and VASP agreed within 0.05 eV on a centre and 1 point on a share nine times in ten, but another choice of orbitals often changes a share by 10 to 60% of itself, and typically moves a centre by 0.1 eV, or by 0.3 for an early metal's d and 0.7 for a metal's p."}, "notes": ["Our DFT code projects the states on free atoms' orbitals, made orthogonal by Löwdin's method, and our own script averages over energy, so counts and shares are approximate.", "A shell's centre is the mean energy of the middle 80% of its filled states, over all its element's atoms, and its marks are the means around their 10% and 90% points. Its count includes its share of the bonds, so a formally empty shell has one too.", "What a shell has below the lowest energy that is counted, as in the 2s bands of N, O and F, is left out, so its count can be short.", "Energies are from the valence-band top, and states are counted down to −12 eV, or −17 for Tl 6s. A shell may have gaps between its marks, so its centre is a mean and needn't be a level. Weight in a distant band can pull a mark far out, and the centre too.", "The shares of the highest filled and the lowest empty state are means over any states that are degenerate with them. Those within 0.3 eV can differ, since a flatter band nearby can outweigh that state.", "The rest of the states lies in shells that aren't named, such as most elements' outer s, or in no orbital, as between the atoms.", "These states are calculated without spin–orbit coupling, which would split Br 4p and Tl 6p.", "The remaining notes are on the crystal's structure and ground state.", "The gap of a halide in r²SCAN+rVV10 is typically 25 to 35% too narrow, by our tests."], "values": {"filled_shells": {"Tl 6s": {"electrons_per_atom": 1.0, "centre_eV": -5.49, "lower_mark_eV": -9.1, "upper_mark_eV": -4.3}, "Tl 6p": {"electrons_per_atom": 0.8, "centre_eV": -2.65, "lower_mark_eV": -3.5, "upper_mark_eV": -1.1}, "Br 4p": {"electrons_per_atom": 5.2, "centre_eV": -1.27, "lower_mark_eV": -3.6, "upper_mark_eV": -0.3}, "F 2p": {"electrons_per_atom": 5.6, "centre_eV": -2.68, "lower_mark_eV": -4.7, "upper_mark_eV": -1.6}}, "shares_within_0.3_eV_of_the_valence_band_top_percent": {"Br 4p": 97, "F 2p": 1, "Tl 6p": 1, "the rest": 1}, "shares_within_0.3_eV_of_the_conduction_band_bottom_percent": {"Tl 6s": 46, "Br 4p": 41, "F 2p": 7, "Tl 6p": 1, "the rest": 5}, "shares_of_the_highest_filled_state_percent": {"Br 4p": 99, "the rest": 1}, "shares_of_the_lowest_empty_state_percent": {"Tl 6s": 48, "Br 4p": 39, "F 2p": 6, "the rest": 6}}, "structure": {"cell": {"a": 6.929, "b": 10.803, "c": 6.582, "beta": 107.95}, "sites": [["Tl", "4g", 0, 0.1647, 0], ["Br", "8j", 0.2393, 0.1689, 0.741], ["F", "4i", 0.1589, 0, 0.1794]], "relaxed_in": "r²SCAN+rVV10", "starting_structure": "a calculated one, made by putting other elements into a structure from the Materials Project or the Crystallography Open Database and relaxing it with the learned potential PET-OMat"}, "ground_state": {"method": "r²SCAN+rVV10", "program": "our DFT code", "energy_above_hull_meV_per_atom": 43, "magnetic_order": "none"}, "notes_on_the_results": {"notes": ["The remaining notes are on the crystal's structure and ground state.", "Another structure of this formula, one from Alexandria in space group Immm, lies 33 meV per atom below the crystal."]}, "run_times": {"this_property": ["Our DFT code, r²SCAN+rVV10 single point with density of states (8 atoms, 100 k-points, 900-point k-mesh for the density of states): 34 s on 16 vCPUs (Intel Xeon)."]}}